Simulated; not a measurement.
{"step": "Mo(C6H6)* → Mo(cyclo[CCHCHCHCHCH])* + H*", "abbreviations": {"C6H6": "benzene, C6H6"}, "face": "hexagonal MoSi₂(10-11)", "about": "Part of a network of reactions for the thermal atomic layer deposition of MoSi2 on itself. The slab was cut from the crystal at rev-vdW-DF2's lattice (a = 4.612, c = 6.600 Å), and is 6.8 Å thick, with its lowest 45% of atoms held and Si outermost. In rev-vdW-DF2 it had the lowest surface energy, by only 0.7%, of 24 endings of 6 low-index faces that aren't polar, each in its smallest cell, at chemical potentials midway between those of the film's equilibria with its two neighbouring solids. In rev-vdW-DF2's tests of this slab with Cl, CO and an adatom, a finer k-mesh than the energies' moved an energy of adsorption by up to 0.02 eV (1.5%), a wider cell (where the site was the same) by 0.02 eV (1.3%), and more held layers by 0.03 eV (2.0%), where the percentages are of those energies' mean size. The solid MoSi2 of a cycle's reactions is the usual form, against which this one's static energy is +0.028 eV an atom in rev-vdW-DF2. The film is taken to be this form of the crystal, though it may grow in another, or be amorphous.", "method": "Plane-wave PAW DFT in our DFT code. rev-vdW-DF2 made the structures and vibrations, from starts that learned potentials proposed, and r²SCAN+rVV10, optB88-vdW and RPBE are single points on those structures. optB88-vdW is close kin to rev-vdW-DF2, so their agreement shows little, and RPBE has no dispersion, so it binds large fragments too weakly. A star marks what is adsorbed. Each fragment is alone in its cell on a clean face, where a film that grows is crowded and rough. Energies are electronic, with no zero-point energy unless they say so. The slab is Mo18Si42, with its lowest 27 atoms held, in a cell of 1.07 nm² by 25 Å, with a dipole correction. Its k-mesh is 2×2 shifted for structures and 3×3 for energies, which are extrapolated from a Gaussian smearing of 0.2 eV. Each energy had a search for lower electronic states. rev-vdW-DF2's also tested for a magnet, and the other methods have spin only where it found one. Wavenumbers are with the slab held still, so by the reduced mass the stretch of a bond to one of its atoms is too low, by up to about half where that atom is much the lighter. Reactants and products are each at their lowest found, and apart, from runs that aren't among those timed here. Atoms count as bonded within 1.22 times the sum of their covalent radii plus 0.1 Å, and hollows of different stacking aren't told apart.", "search": "The learned potential PET-MAD began 18 scans and 40 guesses with the bonds half made, and refined the lowest, which it also tried at 24 other places. Another learned potential climbed from 32 copies of the lowest tops. DFT tried 2 of the lowest paths, and a lower one may exist. Moves between sites and conformers are taken to be faster than the step. One calculator jumped between all these structures, which is the likely cause of any warning on its trajectory's energy.", "known_errors": ["Against 15 barriers of small molecules on Ru, Rh, Ir and NiAl, derived from measurements (three are those of functionals that match molecular beams, one of them RPBE), the mean absolute error was 0.41 eV (46% of the mean size) in rev-vdW-DF2, 0.50 (55%) in r²SCAN+rVV10, 0.35 (39%) in optB88-vdW and 0.16 (18%) in RPBE. On average rev-vdW-DF2 put the 7 from the gas 0.56 eV (77%) too low, the 5 splittings on the surface 0.29 eV (31%) too low and the 3 recombinations 0.28 eV (22%) too high. In rev-vdW-DF2, 29 differences between them of over 0.2 eV (0.87 on average) were 58% off, and 86% had the right sign. So rev-vdW-DF2 missed our pass mark (0.2 eV and 25%, with differences under 50% off and 85% right in sign). RPBE met it. Trends between faces are barely tested. No measured case had a halogen, a precursor or a large ligand, or was on Mo or a silicide.", "In all 26 whole reactions that were checked against tabulated enthalpies (of metal halides, carbonyls and RuO₄), all four methods put the way from the gaseous precursor to the film too far uphill, by a mean 1.6 to 1.9 eV a molecule (47% to 57% of the mean size). Their spread doesn't show this error, and how it's shared among the steps is unknown.", "A random 162 steps were searched again on PET-MAD alone, about three times as hard and from another seed. In rev-vdW-DF2 its top was over 0.1 eV lower (about 14% of a typical barrier) in 24, and that much higher in 11. Only 10 of the lower ones were converged saddles that lead to the products, and those were at most 0.5 eV lower.", "As a test of the program alone, VASP made r²SCAN+rVV10 single points on the same structures for 1099 steps of smaller fragments without spin. Its barriers differed from our DFT code's by a mean 0.004 eV (0.6% of their mean size), and by at most 0.03."], "outcome": "The top is a saddle that was converged on DFT's forces, with a negative curvature along its mode. DFT relaxations from its two sides gave the structures before and after it. Those could stop at 0.05 eV/Å, so either may be a shelf and no true minimum.", "top_above_the_reactants_eV": {"rev-vdW-DF2": 2.02, "r²SCAN+rVV10": 2.13, "optB88-vdW": 2.06, "RPBE": 2.15, "range": "0.13 eV, 6% of their mean size (0.11 eV without RPBE)"}, "reaction_energy_eV": {"rev-vdW-DF2": 0.3, "r²SCAN+rVV10": 0.16, "optB88-vdW": 0.37, "RPBE": 0.45, "range": "0.29 eV, 91% of their mean size (0.21 eV without RPBE)", "signs": "agree"}, "rates": {"about": "By transition-state theory, at kT/h over the highest in free energy of the top and the two sides, with no tunnelling, diffusion or count of equivalent paths. Where two fragments meet, a constant is per site, and is to be multiplied by both coverages. The adsorbate's atoms vibrate harmonically on a rigid slab, with imaginary modes and those under 50 cm⁻¹ raised to that, which understates the entropy of what is loosely bound.", "°C": [200, 300, 400], "forward": {"rev-vdW-DF2_zero_point_change_to_the_top_eV": -0.22, "rev-vdW-DF2_prefactor_over_the_top_at_300_°C_per_s": "7.5e+12", "log10_rate_constant_per_s": {"rev-vdW-DF2": [-6.3, -2.9, -0.5], "r²SCAN+rVV10": [-7.5, -3.9, -1.3], "optB88-vdW": [-6.8, -3.3, -0.8], "RPBE": [-7.7, -4.1, -1.5], "range": [1.4, 1.2, 1.0], "range_without_RPBE": [1.2, 1.0, 0.8]}}, "backward": {"rev-vdW-DF2_zero_point_change_to_the_top_eV": -0.11, "rev-vdW-DF2_prefactor_over_the_top_at_300_°C_per_s": "6.1e+13", "log10_rate_constant_per_s": {"rev-vdW-DF2": [-3.4, -0.3, 1.9], "r²SCAN+rVV10": [-6.1, -2.5, 0.0], "optB88-vdW": [-3.1, -0.1, 2.1], "RPBE": [-3.2, -0.1, 2.0], "range": [3.0, 2.4, 2.1], "range_without_RPBE": [3.0, 2.4, 2.1]}}}, "in_rev-vdW-DF2": {"apart": {"Mo(C6H6)*": "Mo to 1 Mo and 4 Si", "Mo(cyclo[CCHCHCHCHCH])*": "Mo to 1 Mo and 4 Si; C to 1 Si", "H*": "H to 1 Mo and 1 Si"}, "along_the_path": {"before": {"eV_against_the_top_on_the_structures_mesh": -2.01, "parting_C2–H3_Å": 1.09, "bonded": "Mo to 1 Mo and 4 Si"}, "top": {"eV_against_the_top_on_the_structures_mesh": 0.0, "parting_C2–H3_Å": 1.92, "bonded": "Mo to 1 Mo and 4 Si; H to 1 Si"}, "after": {"eV_against_the_top_on_the_structures_mesh": -1.28, "parting_C2–H3_Å": 2.54, "bonded": "Mo to 1 Mo and 4 Si; C to 1 Si; H to 1 Mo and 1 Si"}}, "at_the_top": {"bonds_to_the_slab_Å": {"Mo1–Si(s)": [2.46, 2.56, 2.59, 2.62], "Mo1–Mo(s)": [2.98], "H3–Si(s)": [1.66]}, "own_bonds_Å": {"Mo1–C2": 2.19, "Mo1–C4": 2.3, "C2–C4": 1.44, "Mo1–C6": 2.35, "C4–C6": 1.42, "Mo1–C8": 2.33, "C6–C8": 1.43, "Mo1–C10": 2.37, "C8–C10": 1.42, "Mo1–C12": 2.31, "C2–C12": 1.42, "C10–C12": 1.42}, "bader_charge_e": -0.24, "bader_charges_e": {"Mo1": 0.69, "C2": -0.25, "C4": -0.1, "C6": -0.11, "C8": -0.13, "C10": -0.09, "C12": -0.11}, "work_function_eV": {"clean": 5.07, "with_it": 4.26}, "d_band_centre_of_the_bonded_atoms_when_clean_eV": -0.28, "largest_move_of_a_slab_atom_Å": 0.22, "wavenumbers_cm-1": "939i 70 78 91 131 147 183 294 323 340 402 418 538 600 613 658 766 848 859 901 913 926 960 984 1014 1117 1123 1246 1302 1346 1365 1375 1431 1447 2992 3033 3077 3082 3112", "structure_Å": "Mo1 0.00 0.00 1.00; C2 -1.24 1.56 1.91; H3 -1.86 2.82 0.60; C4 -1.84 0.33 2.33; H5 -2.89 0.11 2.08; C6 -1.06 -0.64 3.00; H7 -1.48 -1.62 3.24; C8 0.32 -0.37 3.28; H9 0.94 -1.15 3.71; C10 0.87 0.91 3.01; H11 1.91 1.11 3.25; C12 0.07 1.88 2.34; H13 0.52 2.85 2.08; Mo(s) 0.27 1.18 -1.72; Si(s) 1.22 -1.22 -0.94; Si(s) -1.89 -0.09 -0.57; Si(s) 2.18 0.96 0.04; Si(s) -0.74 -2.34 0.08; Si(s) -3.39 2.61 -0.01"}}, "run_times": ["a search for a fragment's poses with the learned potential PET-MAD (73 atoms): 594 s on 16 vCPUs (AMD EPYC).", "a search for a step's saddles with the learned potential PET-MAD (73 atoms): 1,276 s on 16 vCPUs (Intel Xeon).", "rev-vdW-DF2 search for a saddle and its ends in our DFT code, with the learned potential PET-MAD choosing the steps, 2 runs (73 atoms): 743 to 834 s each on 16 vCPUs (Intel Xeon).", "rev-vdW-DF2 relaxation of a slab in our DFT code (60 atoms): 35 s on 16 vCPUs (Intel Xeon).", "rev-vdW-DF2 single point on a slab in our DFT code, with a search for lower electronic states, 3 runs (60 to 73 atoms): 21 to 159 s each on 16 vCPUs (AMD EPYC, Intel Xeon).", "r²SCAN+rVV10 single point on a slab in our DFT code, with a search for lower electronic states, 2 runs (60 to 73 atoms): 94 to 99 s each on 16 vCPUs (Intel Xeon).", "optB88-vdW single point on a slab in our DFT code, with a search for lower electronic states, 2 runs (60 to 73 atoms): 38 to 48 s each on 16 vCPUs (Intel Xeon).", "RPBE single point on a slab in our DFT code, with a search for lower electronic states, 2 runs (60 to 73 atoms): 28 to 33 s each on 16 vCPUs (AMD EPYC, Intel Xeon).", "searches for saddles and their ends with a learned potential, and not DFT (73 atoms): 29 s on one shared H100.", "rev-vdW-DF2 force constants of an adsorbate by finite differences in our DFT code, 3 runs (73 atoms): 388 to 654 s each on 16 vCPUs (AMD EPYC, Intel Xeon)."]}